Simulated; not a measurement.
{"title": "On bare Cr₂O₃(01-12), one Cr atom takes 2 HCOO", "sort": "removal by an acid", "process": "A model of a step in thermal atomic layer etching. Materials and reagents are varied systematically, so this pair needn't be a known or workable etch.", "surface": "bare Cr₂O₃(01-12). The reacting atom is one of the top Cr atoms, chosen for its low coordination. It starts with 5 O as neighbours.", "notation": "Each energy is that of its equation's right side less the left, so it's negative where energy is released. What isn't in square brackets is a gas.", "series": [{"series": "On oxides, a metal atom takes 2 HCOO", "what_changes": "the surface", "here": "bare Cr₂O₃(01-12)"}, {"series": "On bare Cr₂O₃(01-12), one Cr atom takes 2 of an anionic ligand", "what_changes": "the ligand", "here": "HCOO"}, {"series": "On bare Cr₂O₃(01-12), one Cr atom takes one HCOO after another", "what_changes": "their number", "here": 2}], "method": {"slab": "The slab was cut from the crystal, at r²SCAN+rVV10's lattice, as a stoichiometric and nonpolar one whose ending the learned potential PET-MAD chose. Both its sides were relaxed in r²SCAN+rVV10 before its lowest atoms were held. Its ions start in high spin, in an antiferromagnetic order. The searches for lower electronic states keep that order, and no Hubbard U is used. For this record DFT relaxed all but the 40 held atoms of the slab's 150 (Cr₆₀O₉₀), in a periodic cell of 11.22 by 11.79 Å at 86° (1.32 nm²) that is 30 Å high.", "dft": "Plane-wave PAW DFT in our DFT code, with a cutoff of 570 eV (around which the plane waves fade out), the Γ point alone, Gaussian smearing of 0.02 eV and a dipole correction. Each gas is one molecule in a box, at the same cutoff. Structures were converged on r²SCAN+rVV10's own forces, to 0.03 eV/Å unless a doubt says otherwise, by our optimiser, in which a learned potential only chooses the next point. Each energy is then a single point with a search for lower electronic states, magnetic ones included. The values in HSE06-D3(BJ), rev-vdW-DF2, RPBE and ωB97M-V are such single points on r²SCAN+rVV10's structures, and not those methods' own minima or saddles. RPBE has no dispersion term, so can put a state that dispersion binds, as it does a large adsorbed molecule, far too high.", "search": "Each changed surface was searched with the potential PET-MAD-S 1.6, learned from r²SCAN without spin, with D3(BJ) added, in 432 to 720 relaxations from random starts, short hot dynamics, ligands placed anew, hops of anions and hops of protons. That potential was shown Ga in place of Cr. The lowest forms were then annealed and ranked again by a second learned potential, for further starts. Only forms in which every ligand is whole and bonded to the reacting atom, and no other metal atom has moved by over 1.6 Å, were counted. Those counts include a deeper search, from new starts and with more moves of anions, for the surface with 1 HCOO on its Cr atom and 1 H on its O atoms and the surface with 2 HCOO on its Cr atom and 2 H on its O atoms. More starts were then made from these states' forms and their relatives' (with other ligands, or more or fewer, on this slab or a like one), and most were first relaxed and ranked with a second learned potential. Such a start led DFT to the given form of [the surface with 2 HCOO on its Cr atom and 2 H on its O atoms]. This record's counts and times leave out that ranking, and the starts that weren't kept. Molecules' shapes and spins were searched with the learned potential OrbMol-v2. DFT relaxed the lowest one or few of each, and its own lowest is given. A lower form may exist."}, "known_errors": ["This sort missed our check against whether acetylacetone etches oxide powders continuously, a little or not at all, which tests only an order. Over 9 cases, the energy of an atom's whole removal from one flat face in r²SCAN+rVV10 put 7 of 20 like pairs (35%) in the measured order, where the mark was 75% and chance gives 50%. So these energies alone don't tell which oxides an acid etches. No other acid was tested. Split afterwards, 4 of 6 pairs of one valence were right, but only 3 of the other 14. The likely reason is that these energies lack the entropy of the gas that is used up, and so favour a metal that takes more ligands.", "A search with twice the effort and another seed led DFT to a form of one of the changed surfaces over 0.1 eV lower in 11 of 46 repeated cases (by up to 1.33 eV). Those repeats were made without any deeper search. On halides, slabs with 1.5 to 2.1 times the atoms changed 12 cases' energies by 0.076 eV on average (2.1% of their mean size), and by at most 0.22. VASP, on the same structures and where it found the same total moments, changed 26 cases' energies by 0.035 eV on average (1.3% of their mean size), and by at most 0.18. A finer k-mesh changed 24 cases' energies by 0.007 eV on average (0.2% of their mean size), and by at most 0.08.", "With two or more ligands on the atom, one search alone can miss a far lower form. ", "Molecules and crystals passed our check of the changes between like cases, against measured or tabulated enthalpies, which include the vibrations that these energies lack. r²SCAN+rVV10's mean errors, with their shares of the enthalpies' mean size, were 0.17 eV (5%) for 19 sublimations of halides, 0.10 eV (9%) for 13 gaseous dimers and adducts, 0.31 eV (33%) for 9 gas reactions that each exchange two to four F for Cl (half of it from InF₃ alone) and 0.33 eV (35%) for 4 reactions that form gaseous acetylacetonates. In the first two groups its values mostly lie above the enthalpies. On r²SCAN+rVV10's structures the four shares were 4, 8, 50 and 52% in HSE06-D3(BJ); 11, 10, 39 and 46% in rev-vdW-DF2; 43, 42, 41 and 53% in RPBE; 4, 5, 35 and 24% in ωB97M-V.", "Energies are electronic ones, extrapolated to no smearing, with no zero-point, thermal or entropy terms and no spin–orbit coupling. They hold for this slab and coverage, and the slab's size wasn't varied for this case.", "These are differences between minima. No barrier was calculated, nor any decomposition of the ligands, and each gas is the one written molecule, though some would condense or form larger ones."], "values": [{"quantity": "energy to take up the last ligand from its acid", "definition": "[the surface with 1 HCOO on its Cr atom and 1 H on its O atoms] + HCOOH → [the surface with 2 HCOO on its Cr atom and 2 H on its O atoms]", "eV": {"r²SCAN+rVV10": -2.18, "HSE06-D3(BJ)": -2.04, "rev-vdW-DF2": -1.8, "RPBE": -0.91, "ωB97M-V": -2.24}, "agreement": "The 4 methods with dispersion agree on the sign, and span 0.44 eV, or 20% of r²SCAN+rVV10's value. RPBE, without dispersion, has the same sign as r²SCAN+rVV10."}], "notes": ["In the search for the surface with 2 HCOO on its Cr atom and 2 H on its O atoms, the learned potential met a form 0.39 eV below the given one, in which a ligand was no longer bonded to the reacting atom, and which DFT didn't calculate. That form was passed over, so the state may be metastable.", "With 2 HCOO, 1 of the surface's own O has changed site. That state's energy includes this, on which the methods can differ much."], "states": {"about": "All of these are r²SCAN+rVV10's, unless a key names another method. An atom's number is its place in the cell, and a bonded neighbour is any atom within about 1.3 times the sum of the covalent radii. Atoms' moments are Hirshfeld's. A slab's gap and edges are those of the whole thin slab at its k-points, surface states and underside included, so they aren't the material's own. The dipole is the whole cell's, and is positive where its positive end is on top. Numbers differ from state to state. Positions are those of the reacting atom, its ligands and their bonded neighbours, or of the atoms around a vacancy, with the vacuum along +z.", "each": [{"state": "the starting surface", "formula": "Cr₆₀O₉₀", "bonded_neighbours_Å": {"Cr60": "O133 1.88, O130 1.92, O131 1.94, O117 1.98, O127 2.04"}, "bonds_that_tie_it_to_the_surface_Å": {"Cr60": [1.88, 1.92, 1.94, 1.98, 2.04]}, "bader_charges_e": {"Cr60": 1.8}, "moments_muB": {"cell": 0.0, "Cr60": 2.66, "sizes on the other Cr": "2.56 to 2.66"}, "gap_eV": {"r²SCAN+rVV10": 1.7, "HSE06-D3(BJ)": 3.54}, "band_edges_from_the_vacuum_eV": {"r²SCAN+rVV10": {"highest_filled": -5.16, "lowest_empty": -3.45}, "HSE06-D3(BJ)": {"highest_filled": -6.39, "lowest_empty": -2.85}}, "dipole_e_Å": 0.0, "positions_Å": "Cr60 1.31 7.80 14.93; O117 2.99 8.68 14.37; O127 2.21 6.06 14.37; O130 0.54 7.76 13.18; O131 -0.12 6.57 15.38; O133 0.35 9.36 15.38"}, {"state": "the surface with 1 HCOO on its Cr atom and 1 H on its O atoms", "formula": "Cr₆₀CH₂O₉₂", "other_starts_relaxed_by_dft_lie_higher_by_eV": [0.05, 0.06], "bonded_neighbours_Å": {"Cr60": "O133 1.90, O131 1.98, O117 1.98, O130 2.01, O152 2.04, O127 2.08", "H151": "O136 0.97"}, "bonds_that_tie_it_to_the_surface_Å": {"Cr60": [1.9, 1.98, 1.98, 2.01, 2.08]}, "ligands'_bonds_to_metal_atoms_Å": ["HCOO: O152–Cr60 2.04, O154–Cr53 1.99"], "rise_from_its_starting_place_Å": 0.12, "bader_charges_e": {"Cr60": 1.86, "O152": -1.27, "O154": -1.23, "sum over the ligands": -0.7}, "moments_muB": {"cell": 0.0, "Cr60": 2.65, "sizes on the other Cr": "2.55 to 2.66"}, "gap_eV": {"r²SCAN+rVV10": 1.41, "HSE06-D3(BJ)": 3.17}, "dipole_e_Å": 0.03}, {"state": "the surface with 2 HCOO on its Cr atom and 2 H on its O atoms", "formula": "Cr₆₀C₂H₄O₉₄", "other_starts_relaxed_by_dft_lie_higher_by_eV": [0.35, 0.35, 0.57, 0.91, 1.22, 1.22, 1.51], "bonded_neighbours_Å": {"Cr60": "O117 1.88, O133 1.89, O159 1.97, O130 2.02, O127 2.05, O153 2.20", "H151": "O134 1.01", "H152": "O131 0.96"}, "bonds_that_tie_it_to_the_surface_Å": {"Cr60": [1.88, 1.89, 2.02, 2.05]}, "ligands'_bonds_to_metal_atoms_Å": ["HCOO: O153–Cr13 2.15, O153–Cr36 2.13, O153–Cr60 2.20, O155–Cr57 2.11", "HCOO: O157–Cr53 1.97, O159–Cr60 1.97"], "rise_from_its_starting_place_Å": 0.09, "bader_charges_e": {"Cr60": 1.85, "O153": -1.28, "O155": -1.22, "O157": -1.23, "O159": -1.25, "sum over the ligands": -1.38}, "moments_muB": {"cell": 0.0, "Cr60": 2.65, "sizes on the other Cr": "2.55 to 2.66"}, "gap_eV": {"r²SCAN+rVV10": 1.64, "HSE06-D3(BJ)": 3.44}, "band_edges_from_the_vacuum_eV": {"r²SCAN+rVV10": {"highest_filled": -5.07, "lowest_empty": -3.43}, "HSE06-D3(BJ)": {"highest_filled": -6.29, "lowest_empty": -2.85}}, "dipole_e_Å": 0.06, "positions_Å": "Cr13 0.37 5.79 13.60; Cr36 -2.13 6.55 15.08; Cr53 4.81 8.87 15.04; Cr57 2.30 4.23 15.01; Cr60 1.49 7.87 15.02; O117 3.00 8.70 14.25; O127 2.21 6.08 14.32; O130 0.55 7.74 13.24; O131 -2.83 7.22 16.72; O133 0.37 9.36 15.35; O134 6.78 8.88 15.46; H151 7.18 8.22 16.11; H152 -3.12 6.53 17.33; O153 -0.08 6.44 15.60; C154 0.32 5.75 16.66; O155 1.27 4.97 16.69; H156 -0.27 5.94 17.56; O157 4.14 9.17 16.86; C158 3.15 8.61 17.39; O159 2.22 7.96 16.85; H160 3.08 8.70 18.49"}, {"state": "HCOOH", "formula": "CH₂O₂", "bonded_neighbours_Å": {"H1": "O2 0.97"}, "bader_charges_e": {"H1": 0.59, "O4": -1.21}}]}, "run_times": ["r²SCAN+rVV10 relaxation in our DFT code, with the learned potential PET-MAD choosing the steps, 12 runs (150 to 160 atoms): 341 to 1,875 s each on 16 vCPUs (AMD EPYC, AMD EPYC 9755, Intel Xeon).", "r²SCAN+rVV10 single point in our DFT code, with a search for lower electronic states, 12 runs (150 to 160 atoms): 132 to 432 s each on 16 vCPUs (AMD EPYC, AMD EPYC 9755, Intel Xeon, Intel Xeon 6975P-C, Intel Xeon Platinum 8488C).", "search for low forms with the learned potential PET-MAD and D3(BJ), 6 runs (152 to 160 atoms): 1,632 to 6,882 s each on 16 vCPUs (AMD EPYC, Intel Xeon).", "search for low forms with the learned potential PET-MAD and D3(BJ) (150 atoms): 2,952 s on 32 vCPUs (AMD EPYC).", "rev-vdW-DF2 single point in our DFT code, with a search for lower electronic states, 3 runs (150 to 160 atoms): 69 to 572 s each on 16 vCPUs (AMD EPYC, AMD EPYC 9755, Intel Xeon).", "RPBE single point in our DFT code, with a search for lower electronic states, 3 runs (150 to 160 atoms): 64 to 203 s each on 16 vCPUs (AMD EPYC, AMD EPYC 9755, Intel Xeon).", "HSE06-D3(BJ) single point in our DFT code, with a search for lower electronic states (150 atoms): 34 s on one H200.", "ωB97M-V single point in our DFT code, with a search for lower electronic states (150 atoms): 69 s on one H200.", "anneals by molecular dynamics, and relaxations with a learned potential, and not DFT, 2 runs (155 to 160 atoms): 100 to 135 s each on one shared H100.", "HSE06-D3(BJ) single point in our DFT code, with a search for lower electronic states, 2 runs (155 to 160 atoms): 23 to 26 s each on one H100.", "ωB97M-V single point in our DFT code, with a search for lower electronic states, 2 runs (155 to 160 atoms): 85 s each on one H100.", "search for a molecule's low forms with the learned potential OrbMol-v2 (5 atoms): 11 s on 8 vCPUs (AMD EPYC).", "r²SCAN+rVV10 relaxation of a molecule in our DFT code, with the learned potential OrbMol-v2 choosing the steps (5 atoms): 16 s on 16 vCPUs (AMD EPYC).", "r²SCAN+rVV10 single point of a molecule in our DFT code, with a search for lower electronic states (5 atoms): 40 s on 8 vCPUs (AMD EPYC).", "rev-vdW-DF2 single point of a molecule in our DFT code, with a search for lower electronic states (5 atoms): 21 s on 8 vCPUs (AMD EPYC).", "RPBE single point of a molecule in our DFT code, with a search for lower electronic states (5 atoms): 13 s on 8 vCPUs (AMD EPYC).", "HSE06-D3(BJ) single point of a molecule in our DFT code, with a search for lower electronic states (5 atoms): 28 s on 8 vCPUs (AMD EPYC).", "ωB97M-V single point of a molecule in our DFT code, with a search for lower electronic states (5 atoms): 72 s on 8 vCPUs (AMD EPYC)."]}